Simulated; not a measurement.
{"formula": "C6H6AsBrO3", "space_group": "P2_1/c", "property": "band gap", "method": {"name": "HSE06, without phonons or spin–orbit coupling, but for the values that name the coupling", "program": "dft", "known_error": "In our tests on crystals of molecules or rare-gas atoms, HSE06's gap was 2 to 4.6 eV narrower than our G₀W₀'s and 3.8 narrower than one measured band gap, though 0.3 above one edge of absorption."}, "notes": ["HSE06's band edges were sought on its k-mesh, at points where the ground state's bands lie at or near their edges, and where its own levels pointed to a narrower gap. So a place that symmetry doesn't fix is usually taken from those bands, and is only rough.", "Coordinates of k are in the reciprocal axes of the conventional cell."], "values": {"band_gap_eV": 4.98, "gap_type": "indirect, but nearly direct", "valence_top_at": "zone-boundary point k = (0.5, 0, 0)", "conduction_bottom_at": "near k = (0.5, 0.33, 0)", "least_direct_gap_eV": 4.99, "least_direct_gap_at": "zone-boundary point k = (0.5, 0, 0)", "band_gap_with_spin_orbit_eV": 4.96}, "structure": {"cell": {"a": 9.295, "b": 9.06, "c": 10.074, "beta": 116.05}, "sites": [["C", "4e", 0.0243, 0.1757, 0.4288], ["C", "4e", 0.0328, 0.0846, 0.3217], ["C", "4e", 0.1531, 0.1784, 0.5682], ["C", "4e", 0.164, -0.005, 0.3493], ["C", "4e", 0.2849, 0.0884, 0.5971], ["C", "4e", 0.2913, 0.5041, 0.9893], ["H", "4e", 0.081, 0.7419, 0.0944], ["H", "4e", 0.1502, 0.2491, 0.6536], ["H", "4e", 0.1689, 0.5743, 0.7641], ["H", "4e", 0.3932, 0.5759, 0.0127], ["H", "4e", 0.4241, 0.7145, 0.2723], ["H", "4e", 0.4282, 0.1425, 0.9904], ["As", "4e", 0.4639, 0.093, 0.7854], ["O", "4e", 0.381, 0.6862, 0.7282], ["O", "4e", 0.4135, 0.1996, 0.8997], ["O", "4e", 0.4662, 0.0726, 0.1478], ["Br", "4e", 0.1411, 0.5797, 0.3702]], "relaxed_in": "r²SCAN+rVV10", "starting_structure": "a measured one from the Crystallography Open Database"}, "ground_state": {"method": "r²SCAN+rVV10", "program": "dft", "energy_above_hull_meV_per_atom": 245, "band_gap_eV": 4.18, "magnetic_order": "none"}, "notes_on_the_results": {"notes": ["At their nearest, the two edges' k-points lie 0.23 Å⁻¹ apart.", "The gap with spin–orbit coupling is HSE06's, less the 0.02 eV that the coupling takes from the gap in r²SCAN on this structure."]}, "run_times": {"this_property": ["HSE06 single point with band energies (68 atoms, 6 k-points, bands at 7 k-points): 61 s on 16 vCPUs (Intel Xeon).", "r²SCAN single point, 2 runs (68 atoms): 16 s (16 k-points) and 30 s (48 k-points) on 16 vCPUs (Intel Xeon).", "r²SCAN single point with band energies, 2 runs (68 atoms, 16 k-points): 45 s (bands at 37 k-points) and 54 s (bands at 59 k-points) on 16 vCPUs (Intel Xeon).", "r²SCAN+SOC single point with band energies (68 atoms, 16 k-points, with a search for the band edges over many further k-points): 78 s on 16 vCPUs (Intel Xeon).", "Together these used 76 vCPU-minutes.", "Of these, the runs added for a study of the band edges with spin–orbit coupling (methods run: r²SCAN, r²SCAN+SOC) used 59 vCPU-minutes.", "A calculation may also rest on runs that weren't added for it."]}}